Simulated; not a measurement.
{"material": "perovskite SrZrO₃ with 1 Zr vacancy and 2 O vacancies in 8 formula units, in the lowest arrangement found, stress-free", "wanted": "its permittivity, soft modes and gap, as a capacitor's dielectric", "series": ["perovskite SrMO₃ with 1 M vacancy and 2 O vacancies in 8 formula units, in the lowest arrangement found, stress-free: M changes", "perovskite AZrO₃ with 1 Zr vacancy and 2 O vacancies in 8 formula units, in the lowest arrangement found, stress-free: A changes"], "method": "Plane-wave PAW DFT in VASP 6.6.1 (a patched build, r10 and r13), at 0 K and without spin, in a neutral periodic cell, Sr₈Zr₇O₂₂. It has a cutoff of 600 eV, mostly the GW potentials, a correction for Pulay stress, and 8 k-points, moved a quarter of a step off Γ. The learned potential PET-MAD relaxed all 21 distinct arrangements of the added and missing atoms. It then searched for distortions from 195 shaken starts, and PBEsol relaxed its lowest 6 minima and went on from the lowest. The arrangements had two searches, of which the second and longer favoured symmetric ones, and replaced the first only if PBEsol put it 3 meV per formula unit lower. Each functional relaxed the atoms and the lattice itself, and went on downhill wherever a vibration at Γ was unstable, alone or with a strain, whose stiffness was taken from the learned potential. So only distortions with this cell's period were tried. PBEsol had put 2 other forms of the perovskite cell, with up to 3.2% less volume, within 19 meV per formula unit of its own, so r²SCAN+rVV10 and the LDA then relaxed them too. Since the functionals then had different forms of the perovskite cell, r²SCAN+rVV10, PBEsol and the LDA each relaxed another functional's form too. That gave no minimum of this phase over 0.5 meV per formula unit below the one that each functional already had, which may be such a form itself. Each functional's values are for the lowest minimum of this phase that it reached, to within 0.5 meV per formula unit, and any force constants that it takes from PBEsol are for PBEsol's own relaxation of that form or of its start. Force constants are by central differences: along all 108 directions in PBEsol, and along the soft and polar ones (27 in r²SCAN+rVV10 and 29 in the LDA) in the others, with PBEsol's between the rest. Optical permittivities and Born charges are by perturbation theory, which VASP doesn't have for meta-GGAs. So each permittivity that is labelled r²SCAN+rVV10 has that functional's structure and forces, but PBEsol's optical part and Born charges on that structure. For fields of 1 MV/cm, the atoms are relaxed at fixed strain under the field's forces on their zero-field Born charges, with the symmetry that the field leaves. Gaps are on a finer mesh through Γ. A hybrid's is for the r²SCAN+rVV10 structure, as PBEsol's gap there plus the hybrid's change from it on a coarse mesh. The dielectric-dependent hybrid is PBE0 with its share of exact exchange set to 1 over PBEsol's mean optical permittivity there.", "definitions": "Permittivities are relative and at fixed strain, for one domain with classical ions at 0 K, and have no part from moving walls, hopping defects or carriers. a, b and c are the conventional axes of the ideal perovskite structure, as this cell deforms them. Where it shears them, values along a, b and c are along the three perpendicular directions that lie nearest to them. A mean is a third of the trace. A numerical range is for every force constant being 0.1 eV/Å² stiffer or softer, and a permittivity is given as over a value where a direction that carries a dipole is too flat to resolve. The permittivity between two fields is the change in electric displacement over the change in field, each applied to the relaxed cell. An axis's soft mode is the lowest transverse vibration that gives at least a tenth of the ions' permittivity along it, or else the one that gives most. Where several give about a tenth, a slight change in the forces can change which that is. A negative frequency is an imaginary one. A polar distortion is one that allows a polarisation which the ions on their ideal sites wouldn't, and may be only a dopant's off-centring. Shifts are from the nearest ideal sites, less the anions' mean shift. Their polarisation has no part from the electrons, and includes that of the atoms that move around a dopant or vacancy, which isn't ferroelectricity. Space groups hold within 0.012 Å, and coordinations are Hoppe's effective ones. A cell's framework is the bonds of the cations on Zr's sites, up to 1.3 times each one's mean length. The cell counts as its phase while it keeps most of the ideal framework's bonds, gains few others, and keeps roughly its shape, so it may be tilted, distorted, or rebuilt around a dopant.", "known_errors": ["Against measurements, where the first method is judged by marks that were set beforehand. In these checks alone, a cell with any polar distortion counts as having a 1/ε of 0, since none of the measured crystals is ferroelectric.", "1/ε of zirconates, hafnates, scandates and like perovskites at room temperature, in r²SCAN+rVV10, PBEsol and the LDA: 22 values are off by a mean 10%, 13% and 11%, or with signs −2.5%, −8% and −2.3% (mark 20%). That passes.", "1/ε between undoped oxides or their axes, in r²SCAN+rVV10, PBEsol and the LDA: 20 changes are off by 23%, 24% and 26% of their mean size (mark 50%); the sign is right in 20, 20 and 20 of 20 (mark 80%). That passes. Scored again afterwards, with each polar cell's own permittivity: 20 changes are off by 24%, 26% and 26% of their mean size; the sign is right in 20, 19 and 20 of 20.", "1/ε with doping or alloying, in rutile, perovskites and MgO, where Al in rutile has only a sign, in r²SCAN+rVV10, PBEsol and the LDA: 7 changes are off by 132%, 122% and 136% of their mean size (mark 50%); the sign is right in 8, 5 and 7 of 10 (mark 80%). That misses. Scored again afterwards, with each polar cell's own permittivity: 7 changes are off by 62%, 72% and 63% of their mean size; the sign is right in 8, 6 and 7 of 10.", "The permittivity in a field has no check against measurements for such oxides.", "Undoped oxides' soft modes at room temperature, in r²SCAN+rVV10, PBEsol and the LDA: 11 values are off by a mean 17%, 27% and 15%, or with signs −14%, −27% and −9% (mark 15%). That misses.", "Undoped oxides' lattice constants at room temperature, in r²SCAN+rVV10, PBEsol and the LDA: 12 values are off by a mean 0.2%, 0.3% and 1.2%, or with signs −0.2%, −0.3% and −1.2% (mark 0.5%). That passes.", "Undoped oxides' optical permittivity, which for the first method is PBEsol's on its structure, in r²SCAN+rVV10, PBEsol and the LDA: 7 values are off by a mean 15%, 16% and 15%, or with signs 15%, 16% and 15% (mark 10%). That misses.", "Undoped oxides' gaps, mostly optical ones, in HSE06, the dielectric-dependent hybrid, r²SCAN+rVV10, PBEsol and the LDA: 18 values are off by a mean 8%, 6%, 29%, 42% and 40%, or with signs −2.6%, 3.0%, −29%, −42% and −40% (mark 10%); 11 changes are off by 38%, 20%, 38%, 48% and 43% of their mean size (mark 50%); the sign is right in 10, 11, 10, 9 and 10 of 11 (mark 80%). That passes.", "A ferroelectric cell's permittivity is that of one frozen domain. So a dopant or strain that makes it more polar can lower it here, and yet raise it at room temperature, by bringing the Curie point nearer. No such permittivity has a check against measurements.", "A finer k-mesh moved a soft mode's force constant by up to 0.1 eV/Å² in rutile, anatase and SrTiO₃, which is about 3% of a permittivity of 100, and 30% of one of 1,000. Equivalent axes can differ by as much. Four cases were repeated whole on finer meshes, which moved their gaps by under 1%.", "In the first 63 repeats in Quantum ESPRESSO, with other potentials, PBEsol's 1/ε differed by a median 3%. Soft crystals differed more: KTaO₃'s permittivity was about 330 here and 2,500 there, and BaO's 109 and 75.", "A doped cell is one arrangement, and not an average over them. So the arrangement, and the cell's shape, can decide the sign of a change, and of a trend with the share.", "The learned potential slightly favours polar forms. Of the first 135 cells that were searched again from another seed, two ended lower, by 1 and 4 meV per formula unit. "], "doubts": ["Some of these results are doubtful; see the notes after them."], "static_permittivity_along_a_b_c": {"r²SCAN+rVV10": [25.9, 24.2, 29.8]}, "mean_static_permittivity": {"r²SCAN+rVV10": 26.6}, "along each form's most polarisable axis (c in r²SCAN+rVV10; b in PBEsol and the LDA, by PBEsol's values)": {"static_permittivity's_numerical_range": {"r²SCAN+rVV10": [28.5, 31.6]}, "permittivity_between_fields_of_±1_MV_per_cm": {"r²SCAN+rVV10": 29.8}, "energy_stored_in_each_field_J_per_cm3": {"r²SCAN+rVV10": [1.25, 1.3]}}, "soft_mode_along_a_b_c_per_cm": {"r²SCAN+rVV10": [238, 220, 74]}, "its_share_of_the_ions'_permittivity": {"r²SCAN+rVV10": [0.09, 0.12, 0.08]}, "gap_eV": {"r²SCAN+rVV10": 3.36, "HSE06": 4.5, "dielectric-dependent hybrid": 5.08}, "dielectric-dependent_hybrid's_share_of_exact_exchange": 0.231, "space_group": {"r²SCAN+rVV10": "P1, with a polar distortion", "PBEsol": "P1, with a polar distortion", "LDA": "P1, with a polar distortion"}, "a_b_c_A": {"r²SCAN+rVV10": [4.077, 4.139, 4.071]}, "angles_deg": {"r²SCAN+rVV10": [90.3, 90.2, 90.1]}, "volume_per_formula_unit_A3": {"r²SCAN+rVV10": 68.68}, "mean_angle_at_the_anions_that_join_octahedra_deg": {"r²SCAN+rVV10": 155.6}, "what_explains_them_in_r²SCAN+rVV10": {"by_element": {"Sr": {"mean_bond_A": 2.646, "shortest_bond_A": 2.435, "coordination": 7.0, "largest_shift_A": 0.66}, "Zr": {"mean_bond_A": 2.075, "shortest_bond_A": 1.869, "coordination": 5.6, "largest_shift_A": 0.23}, "O": {"largest_shift_A": 0.69}}, "framework's_bonds": {"ideal": 40, "lost": 0, "new": 0}, "cations_on_the_sites_beside_each_anion_vacancy": ["Zr", "Zr"], "valence_edge": {"over_the_mean_potential_at_the_oxygen_cores_eV": 122.24, "elements'_shares": {"O": 0.92, "Zr": 0.06}}, "conduction_edge": {"over_the_mean_potential_at_the_oxygen_cores_eV": 125.6, "elements'_shares": {"Sr": 0.41, "O": 0.32, "Zr": 0.27}}}, "changes": {"from": "perovskite SrZrO₃, stress-free", "1000 over the mean static permittivity": {"r²SCAN+rVV10": 8.5, "methods_agree_on_the_sign": "yes"}, "the permittivity between fields of ±1 MV/cm along the most polarisable axis": {"r²SCAN+rVV10": -6.1, "methods_agree_on_the_sign": "yes"}, "the gap, in eV": {"r²SCAN+rVV10": -0.94, "HSE06": -0.85, "dielectric-dependent hybrid": -0.69, "methods_agree_on_the_sign": "yes"}}, "r²SCAN+rVV10_structure": {"cell_A": [[8.153, -0.01, -0.013], [-0.01, 8.278, -0.023], [-0.013, -0.023, 8.142]], "fractional_positions": {"Sr": "0.0169 0.9920 0.0123; 0.9678 0.0056 0.5304; 0.9526 0.4782 0.9426; 0.9962 0.5151 0.4842; 0.5364 0.0017 0.0029; 0.5025 0.9781 0.5005; 0.4779 0.5094 0.9921; 0.4879 0.5058 0.4998", "Zr": "0.2606 0.2495 0.2562; 0.2284 0.2536 0.7391; 0.2477 0.7495 0.2482; 0.2432 0.7492 0.7546; 0.7661 0.2483 0.2316; 0.7551 0.7495 0.2500; 0.7346 0.7497 0.7501", "O": "0.0101 0.2249 0.3141; 0.2852 0.0007 0.2156; 0.3335 0.2270 0.5111; 0.0064 0.2890 0.6874; 0.2124 0.0022 0.7672; 0.1898 0.7118 0.0036; 0.0024 0.7918 0.3019; 0.2381 0.4983 0.2907; 0.2935 0.7597 0.5040; 0.9901 0.7215 0.7125; 0.2896 0.4970 0.7338; 0.8017 0.2069 0.0087; 0.5161 0.2891 0.2293; 0.7246 0.0068 0.2941; 0.2393 0.2727 0.9979; 0.7222 0.9911 0.7034; 0.7889 0.7910 0.0033; 0.5026 0.7304 0.2066; 0.8010 0.4996 0.2315; 0.7053 0.7143 0.4954; 0.4835 0.7788 0.8130; 0.6900 0.5100 0.7802"}}, "notes_on_the_results": {"doubts": ["The perovskite cell ends in another form in r²SCAN+rVV10 than in PBEsol and the LDA, so their values are for different structures, in which some distances differ by about 1.4 Å or more, even at one volume.", "The perovskite cell is partly rebuilt, since in PBEsol and the LDA its framework has 1 bond that the ideal phase lacks."]}, "run_times": ["a search with the learned potential PET-MAD (37 atoms): 384 s on 16 vCPUs (AMD EPYC).", "a search with the learned potential PET-MAD (37 atoms): 414 s on 32 vCPUs (AMD EPYC).", "PBEsol relaxation in VASP, 9 runs (37 atoms): 290 to 925 s each on 32 vCPUs (AMD EPYC, Intel Xeon).", "PBEsol forces on displaced atoms in VASP, 22 runs (37 atoms): 950 to 2,376 s each on 32 vCPUs (AMD EPYC, Intel Xeon).", "r²SCAN+rVV10 relaxation in VASP, 5 runs (37 atoms): 701 to 1,511 s each on 32 vCPUs (AMD EPYC, Intel Xeon).", "PBEsol permittivity and Born charges by perturbation theory in VASP, 3 runs (37 atoms): 887 to 1,406 s each on 32 vCPUs (AMD EPYC, Intel Xeon).", "r²SCAN+rVV10 forces on displaced atoms in VASP, 15 runs (37 atoms): 656 to 1,944 s each on 32 vCPUs (AMD EPYC, Intel Xeon).", "LDA relaxation in VASP, 4 runs (37 atoms): 329 to 697 s each on 32 vCPUs (AMD EPYC).", "LDA forces on displaced atoms in VASP, 7 runs (37 atoms): 242 to 1,900 s each on 32 vCPUs (AMD EPYC, Intel Xeon).", "r²SCAN+rVV10 relaxation under constant forces in VASP, 2 runs (37 atoms): 1,244 to 1,940 s each on 32 vCPUs (AMD EPYC).", "r²SCAN+rVV10 levels on a fine mesh in VASP (37 atoms): 583 s on 32 vCPUs (Intel Xeon).", "PBEsol relaxation under constant forces in VASP, 2 runs (37 atoms): 340 to 345 s each on 32 vCPUs (AMD EPYC, Intel Xeon).", "PBEsol levels on a fine mesh in VASP, 3 runs (37 atoms): 434 to 645 s each on 32 vCPUs (AMD EPYC, Intel Xeon).", "LDA permittivity and Born charges by perturbation theory in VASP (37 atoms): 1,168 s on 32 vCPUs (AMD EPYC).", "LDA relaxation under constant forces in VASP, 2 runs (37 atoms): 212 to 292 s each on 32 vCPUs (AMD EPYC, Intel Xeon).", "LDA levels on a fine mesh in VASP (37 atoms): 637 s on 32 vCPUs (AMD EPYC).", "HSE06 single point in VASP, 2 runs (37 atoms): 784 to 854 s each on 32 vCPUs (Intel Xeon).", "dielectric-dependent hybrid single point in VASP (37 atoms): 635 s on 32 vCPUs (Intel Xeon)."]}